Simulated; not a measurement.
{"series": "The ions of YCl₃₋ₙ(NCO)ₙ, in the gas", "what_changes": "the number of Cl ligands that NCO replaces, n", "about": "These values are gathered from the members' own records, and the series may have further members that aren't given here. A pair of members is compared in the methods that have both. The methods disagree on it if two put it in opposite orders, each by more than any stated margin, and it's otherwise too close to tell if one is within that margin. Signs are counted likewise. A percentage is null where the mean size is within the margin. Agreement between methods doesn't show that they're right.", "quantities": [{"quantity": "the vertical ionisation energy, in eV", "methods_and_checks": ["Single points in PySCF, in a triple-zeta basis with diffuse functions (quadruple zeta for CCSD(T)), on ωB97X-D3(BJ) structures, with a shared spin–orbit shift and, unless the value is vertical, zero-point energy. A member may never have been made. The check that follows covers only the members that are marked as within it. On 24 measured vertical ionisation energies of transition metals' compounds (d⁰ and d¹⁰ halides and oxides, metallocenes and two carbonyls), ωB97M-V is off by a mean of 0.22 eV (2.3%), which passes the limit of 5% that was set beforehand, as do its trends."], "members": [{"member": "YCl3", "ωB97M-V": 11.57, "PBE0-D3(BJ)": 10.98, "r²SCAN-D4": 10.68, "B2GP-PLYP-D3(BJ)": 11.35, "CCSD(T)": 11.66}, {"member": "YCl2(NCO)", "ωB97M-V": 10.92, "PBE0-D3(BJ)": 10.56, "r²SCAN-D4": 10.22, "B2GP-PLYP-D3(BJ)": 11.04, "CCSD(T)": 10.98}, {"member": "Y(NCO)3", "ωB97M-V": 10.78, "PBE0-D3(BJ)": 10.08, "r²SCAN-D4": 9.63, "B2GP-PLYP-D3(BJ)": 10.45, "CCSD(T)": 10.79}], "agreement": {"margin": 0.05, "all methods": {"on_each_member's_sign": {"agree": 3, "disagree": 0}, "on_each_pair's_order": {"agree": 3, "disagree": 0}}, "PBE0-D3(BJ) against ωB97M-V": {"on_each_member's_sign": {"agree": 3, "disagree": 0}, "on_each_pair's_order": {"agree": 3, "disagree": 0}, "mean_difference": -0.55, "mean_absolute_difference_as_percent_of_the_mean_size": 5.0, "mean_absolute_difference_in_changes_between_members_as_percent_of_their_mean_size": 43.0}, "r²SCAN-D4 against ωB97M-V": {"on_each_member's_sign": {"agree": 3, "disagree": 0}, "on_each_pair's_order": {"agree": 3, "disagree": 0}, "mean_difference": -0.913, "mean_absolute_difference_as_percent_of_the_mean_size": 8.2, "mean_absolute_difference_in_changes_between_members_as_percent_of_their_mean_size": 57.0}, "B2GP-PLYP-D3(BJ) against ωB97M-V": {"on_each_member's_sign": {"agree": 3, "disagree": 0}, "on_each_pair's_order": {"agree": 3, "disagree": 0}, "mean_difference": -0.143, "mean_absolute_difference_as_percent_of_the_mean_size": 2.0, "mean_absolute_difference_in_changes_between_members_as_percent_of_their_mean_size": 57.0}, "CCSD(T) against ωB97M-V": {"on_each_member's_sign": {"agree": 3, "disagree": 0}, "on_each_pair's_order": {"agree": 3, "disagree": 0}, "mean_difference": 0.0533, "mean_absolute_difference_as_percent_of_the_mean_size": 0.5, "mean_absolute_difference_in_changes_between_members_as_percent_of_their_mean_size": 10.1}}}, {"quantity": "the adiabatic ionisation energy, in eV", "methods_and_checks": ["Single points in PySCF, in a triple-zeta basis with diffuse functions (quadruple zeta for CCSD(T)), on ωB97X-D3(BJ) structures, with a shared spin–orbit shift and, unless the value is vertical, zero-point energy. A member may never have been made. Each ion has the lowest form that any start reached. Other isomers weren't searched for, and may lie lower. The check that follows covers only the members that are marked as within it. On 23 measured adiabatic ionisation energies of transition metals' compounds (small oxides, carbonyls, Cp compounds and three monofluorides), ωB97M-V is off by a mean of 0.22 eV (2.9%), which passes the limit of 5% that was set beforehand, as do its trends."], "members": [{"member": "YCl3", "ωB97M-V": 10.6, "PBE0-D3(BJ)": 10.4, "r²SCAN-D4": 10.32, "B2GP-PLYP-D3(BJ)": 10.6, "CCSD(T)": 10.72}, {"member": "YCl2(NCO)", "ωB97M-V": 10.34, "PBE0-D3(BJ)": 10.14, "r²SCAN-D4": 9.98, "B2GP-PLYP-D3(BJ)": 10.43, "CCSD(T)": 10.46}, {"member": "Y(NCO)3", "ωB97M-V": 10.14, "PBE0-D3(BJ)": 9.9, "r²SCAN-D4": 9.67, "B2GP-PLYP-D3(BJ)": 10.15, "CCSD(T)": 10.24}], "agreement": {"margin": 0.05, "all methods": {"on_each_member's_sign": {"agree": 3, "disagree": 0}, "on_each_pair's_order": {"agree": 3, "disagree": 0}}, "PBE0-D3(BJ) against ωB97M-V": {"on_each_member's_sign": {"agree": 3, "disagree": 0}, "on_each_pair's_order": {"agree": 3, "disagree": 0}, "mean_difference": -0.213, "mean_absolute_difference_as_percent_of_the_mean_size": 2.1, "mean_absolute_difference_in_changes_between_members_as_percent_of_their_mean_size": 8.7}, "r²SCAN-D4 against ωB97M-V": {"on_each_member's_sign": {"agree": 3, "disagree": 0}, "on_each_pair's_order": {"agree": 3, "disagree": 0}, "mean_difference": -0.37, "mean_absolute_difference_as_percent_of_the_mean_size": 3.6, "mean_absolute_difference_in_changes_between_members_as_percent_of_their_mean_size": 41.3}, "B2GP-PLYP-D3(BJ) against ωB97M-V": {"on_each_member's_sign": {"agree": 3, "disagree": 0}, "on_each_pair's_order": {"agree": 3, "disagree": 0}, "mean_difference": 0.0333, "mean_absolute_difference_as_percent_of_the_mean_size": 0.3, "mean_absolute_difference_in_changes_between_members_as_percent_of_their_mean_size": 19.6}, "CCSD(T) against ωB97M-V": {"on_each_member's_sign": {"agree": 3, "disagree": 0}, "on_each_pair's_order": {"agree": 3, "disagree": 0}, "mean_difference": 0.113, "mean_absolute_difference_as_percent_of_the_mean_size": 1.1, "mean_absolute_difference_in_changes_between_members_as_percent_of_their_mean_size": 4.3}}}, {"quantity": "the adiabatic electron affinity, in eV", "methods_and_checks": ["Single points in PySCF, in a triple-zeta basis with diffuse functions (quadruple zeta for CCSD(T)), on ωB97X-D3(BJ) structures, with a shared spin–orbit shift and, unless the value is vertical, zero-point energy. A member may never have been made. Each ion has the lowest form that any start reached. Other isomers weren't searched for, and may lie lower. The check that follows covers only the members that are marked as within it. On 36 measured adiabatic electron affinities of transition metals' compounds (mostly oxides and carbonyls, with only two halides), ωB97M-V is off by a mean of 0.20 eV (9.8%), which passes the limit of 12% that was set beforehand, as do its trends."], "members": [{"member": "YCl3", "ωB97M-V": 1.45, "PBE0-D3(BJ)": 1.54, "r²SCAN-D4": 1.59, "B2GP-PLYP-D3(BJ)": 1.52, "CCSD(T)": 1.55}, {"member": "YCl2(NCO)", "ωB97M-V": 1.49, "PBE0-D3(BJ)": 1.58, "r²SCAN-D4": 1.62, "B2GP-PLYP-D3(BJ)": 1.57, "CCSD(T)": 1.61}, {"member": "Y(NCO)3", "ωB97M-V": 1.58, "PBE0-D3(BJ)": 1.68, "r²SCAN-D4": 1.7, "B2GP-PLYP-D3(BJ)": 1.68, "CCSD(T)": 1.74}], "agreement": {"margin": 0.05, "all methods": {"on_each_member's_sign": {"agree": 3, "disagree": 0}, "on_each_pair's_order": {"agree": 2, "disagree": 0, "too_close_to_tell": 1}}, "PBE0-D3(BJ) against ωB97M-V": {"on_each_member's_sign": {"agree": 3, "disagree": 0}, "on_each_pair's_order": {"agree": 2, "disagree": 0, "too_close_to_tell": 1}, "mean_difference": 0.0933, "mean_absolute_difference_as_percent_of_the_mean_size": 6.2, "mean_absolute_difference_in_changes_between_members_as_percent_of_their_mean_size": 7.7}, "r²SCAN-D4 against ωB97M-V": {"on_each_member's_sign": {"agree": 3, "disagree": 0}, "on_each_pair's_order": {"agree": 2, "disagree": 0, "too_close_to_tell": 1}, "mean_difference": 0.13, "mean_absolute_difference_as_percent_of_the_mean_size": 8.6, "mean_absolute_difference_in_changes_between_members_as_percent_of_their_mean_size": 15.4}, "B2GP-PLYP-D3(BJ) against ωB97M-V": {"on_each_member's_sign": {"agree": 3, "disagree": 0}, "on_each_pair's_order": {"agree": 2, "disagree": 0, "too_close_to_tell": 1}, "mean_difference": 0.0833, "mean_absolute_difference_as_percent_of_the_mean_size": 5.5, "mean_absolute_difference_in_changes_between_members_as_percent_of_their_mean_size": 23.1}, "CCSD(T) against ωB97M-V": {"on_each_member's_sign": {"agree": 3, "disagree": 0}, "on_each_pair's_order": {"agree": 2, "disagree": 0, "too_close_to_tell": 1}, "mean_difference": 0.127, "mean_absolute_difference_as_percent_of_the_mean_size": 8.4, "mean_absolute_difference_in_changes_between_members_as_percent_of_their_mean_size": 46.2}}}, {"quantity": "the peak of the total cross section for ionisation by electrons, in Å²", "methods_and_checks": ["The binary-encounter-Bethe (BEB) model, on PySCF's Hartree–Fock orbitals with its threshold moved to DFT's ionisation energy, or on G₀W₀'s levels from ωB97X-D3(BJ). Both have core potentials beyond Ne. On 1 measured peak cross section of a transition metal's compound, BEB on Hartree–Fock's levels is off by 0.30 Å² (2.0%), but that is too few to judge."], "members": [{"member": "YCl3", "BEB on Hartree–Fock's levels": 13.1, "BEB on G₀W₀'s levels": 14.6}, {"member": "YCl2(NCO)", "BEB on Hartree–Fock's levels": 13.8, "BEB on G₀W₀'s levels": 15.6}, {"member": "Y(NCO)3", "BEB on Hartree–Fock's levels": 15.5, "BEB on G₀W₀'s levels": 18.0}], "agreement": {"BEB on G₀W₀'s levels against BEB on Hartree–Fock's levels": {"on_each_member's_sign": {"agree": 3, "disagree": 0}, "on_each_pair's_order": {"agree": 3, "disagree": 0}, "mean_difference": 1.93, "mean_absolute_difference_as_percent_of_the_mean_size": 13.7, "mean_absolute_difference_in_changes_between_members_as_percent_of_their_mean_size": 41.7}}}, {"quantity": "the mean static electronic polarisability, in Å³", "methods_and_checks": ["ωB97M-V without its VV10 term, in PySCF, with all electrons in x2c-TZVPPall and diffuse functions. The polarisability is the electronic part alone, from the dipole in small static fields. The check that follows covers only the members that are marked as within it. On 16 measured polarisabilities (of hydrides, halides, three metallocenes and OsO4), ωB97M-V is off by a mean of 0.31 Å³ (3.6%), which passes the limit of 6% that was set beforehand, as do its trends."], "members": [{"member": "YCl3", "ωB97M-V": 11.7}, {"member": "YCl2(NCO)", "ωB97M-V": 13.0}, {"member": "Y(NCO)3", "ωB97M-V": 15.4}]}]}